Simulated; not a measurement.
{"fragment": "Rh(acac)(CO)", "formula": "RhC6H7O3", "abbreviations": {"acac": "acetylacetonate, C5H7O2"}, "face": "Rh(111)", "about": "Part of a network of reactions for the thermal atomic layer deposition of Rh on itself. The slab was cut from the crystal at rev-vdW-DF2's lattice (a = 3.811 Å), and is 6.6 Å thick, with its lowest 50% of atoms held. In rev-vdW-DF2's tests of this slab with Cl, CO and an adatom, a finer k-mesh than the energies' moved an energy of adsorption by up to 0.01 eV (0.6%), a wider cell (where the site was the same) by 0.04 eV (2.1%), and more held layers by 0.06 eV (3.0%), where the percentages are of those energies' mean size. The clean slab has no moment in rev-vdW-DF2, but r²SCAN+rVV10 has a magnetic state that is 3 meV an atom lower, which isn't used.", "method": "Plane-wave PAW DFT. rev-vdW-DF2 made the structures and vibrations, from starts that learned potentials proposed, and r²SCAN+rVV10, optB88-vdW and RPBE are single points on those structures. optB88-vdW is close kin to rev-vdW-DF2, so their agreement shows little, and RPBE has no dispersion, so it binds large fragments too weakly. A star marks what is adsorbed. Each fragment is alone in its cell on a clean face, where a film that grows is crowded and rough. Energies are electronic, with no zero-point energy unless they say so. The slab is Rh100, with its lowest 50 atoms held, in a cell of 1.57 nm² by 25 Å, with a dipole correction. Its k-mesh is 2×2 shifted for structures and 3×3 for energies, which are extrapolated from a Gaussian smearing of 0.2 eV. Each energy had a search for lower electronic states. rev-vdW-DF2's also tested for a magnet, and the other methods have spin only where it found one. Free molecules and solids were relaxed in rev-vdW-DF2 too, in cells and meshes of their own, and each method has one cutoff for them and the slab. Atoms count as bonded within 1.22 times the sum of their covalent radii plus 0.1 Å, and hollows of different stacking aren't told apart. Wavenumbers are with the slab held still, so by the reduced mass the stretch of a bond to one of its atoms is too low, by up to about half where that atom is much the lighter.", "search": "The learned potential PET-MAD relaxed 64 starts, which were made by docking it at random sites. It then tried 32 changes to the lowest. Another learned potential relaxed 96 more starts. DFT relaxed 4 of the proposed structures.", "known_errors": ["Against 9 binding energies of H, O and small molecules on Ru, Rh and Ir, derived from measurements, the mean absolute error was 0.33 eV (29% of the mean size) in rev-vdW-DF2, 0.49 (43%) in r²SCAN+rVV10, 0.33 (29%) in optB88-vdW and 0.29 (25%) in RPBE. In rev-vdW-DF2, all of them were too strong. RPBE's error is mostly that of NH₃ and two alkanes, which it binds too weakly or not at all. In rev-vdW-DF2, 7 differences between them of over 0.2 eV (0.61 on average) were 25% off, and 100% had the right sign. So rev-vdW-DF2 missed our pass mark (0.2 eV and 25%, with differences under 50% off and 85% right in sign). Trends between faces are barely tested. No measured case had a halogen, a precursor or a large ligand, or was on Mo or a compound.", "In all 26 whole reactions that were checked against tabulated enthalpies (of metal halides, carbonyls and RuO₄), all four methods put the way from the gaseous precursor to the film too far uphill, by a mean 1.6 to 1.9 eV a molecule (47% to 57% of the mean size). Their spread doesn't show this error, and how it's shared among the steps is unknown.", "A random 75 early fragments were searched again, about three times as hard and from another seed. In rev-vdW-DF2 that found a state over 0.1 eV lower (3% of a mean formation energy) in 6 of them, by at most 0.8 eV. The larger ones among them had had about 50 to 65 starts on PET-MAD, where later ones have 112."], "first_starts_that_became_something_else_on_PET-MAD": {"RhH(CH3C(O)CC(CH3)O)(CO)*": 1}, "formation_energy_eV": {"reaction": "Rh(solid) + 6 CH4(g) + 3 H2O(g) → Rh(acac)(CO)* + 11.5 H2(g)", "rev-vdW-DF2": 5.69, "r²SCAN+rVV10": 6.16, "optB88-vdW": 5.37, "RPBE": 8.43, "range": "3.06 eV, 48% of their mean size (0.79 eV without RPBE)", "signs": "agree"}, "in_rev-vdW-DF2": {"bonded": "Rh to 3 Rh; C to 1 Rh (×3); O to 1 Rh", "bonds_to_the_slab_Å": {"Rh1–Rh(s)": [2.45, 2.59, 2.72], "C6–Rh(s)": [2.31], "O7–Rh(s)": [2.18], "C8–Rh(s)": [2.21], "C16–Rh(s)": [2.0]}, "own_bonds_Å": {"C2–C6": 1.51, "Rh1–O7": 2.15, "C6–O7": 1.35, "C6–C8": 1.44, "C8–C10": 1.46, "C10–C11": 1.51, "Rh1–O15": 2.11, "C10–O15": 1.26, "Rh1–C16": 1.98, "C16–O17": 1.18}, "bader_charge_e": -0.28, "bader_charges_e": {"Rh1": 0.53, "C2": 0.01, "C6": 0.55, "O7": -1.02, "C8": -0.1, "C10": 0.82, "C11": 0.0, "O15": -1.07, "C16": 0.83, "O17": -1.08}, "work_function_eV": {"clean": 5.42, "with_it": 4.92}, "d_band_centre_of_the_bonded_atoms_when_clean_eV": -1.77, "largest_move_of_a_slab_atom_Å": 0.27, "wavenumbers_cm-1": "44 64 79 82 96 126 133 153 174 197 210 219 221 243 247 301 384 396 414 429 453 480 539 583 641 811 852 894 964 980 986 997 1132 1183 1260 1336 1341 1381 1392 1405 1417 1422 1495 1813 2863 2932 2934 3000 3024 3032 3044", "poses_and_their_eV_above_it_on_the_structures_mesh": [["Rh to 3 Rh; C to 1 Rh (×3); O to 1 Rh", 0.0], ["Rh to 3 Rh; O to 1 Rh; C to 1 Rh (×2)", 0.01], ["Rh to 3 Rh; C to 1 Rh; C to 3 Rh; O to 1 Rh", 0.2]], "structure_Å": "Rh1 0.00 0.00 2.02; C2 -2.96 3.16 2.88; H3 -3.05 2.81 3.93; H4 -2.94 4.26 2.87; H5 -3.87 2.80 2.35; C6 -1.71 2.56 2.30; O7 -1.76 1.22 2.16; C8 -0.47 3.30 2.41; H9 -0.60 4.35 2.70; C10 0.78 2.74 2.92; C11 1.81 3.71 3.44; H12 1.75 4.68 2.94; H13 1.62 3.86 4.52; H14 2.81 3.28 3.33; O15 0.99 1.51 3.11; C16 1.52 -1.26 2.22; O17 2.05 -1.77 3.14; Rh(s) 1.65 -1.22 0.23; Rh(s) 0.38 1.14 -0.11; Rh(s) -1.06 -1.27 0.03; Rh(s) -1.00 3.42 0.27; Rh(s) -2.37 1.08 0.07"}, "run_times": ["a search for a fragment's poses with the learned potential PET-MAD (117 atoms): 402 s on 16 vCPUs (AMD EPYC).", "relaxations with a learned potential, and not DFT (117 atoms): 28 s on one shared H100.", "rev-vdW-DF2 relaxation of a slab, 5 runs (100 to 117 atoms): 59 to 422 s each on 16 vCPUs (AMD EPYC).", "rev-vdW-DF2 single point on a slab, with a search for lower electronic states, 4 runs (100 to 117 atoms): 37 to 932 s each on 16 vCPUs (AMD EPYC).", "r²SCAN+rVV10 single point on a slab, with a search for lower electronic states, 2 runs (100 to 117 atoms): 352 to 389 s each on 16 vCPUs (AMD EPYC).", "optB88-vdW single point on a slab, with a search for lower electronic states, 2 runs (100 to 117 atoms): 75 to 119 s each on 16 vCPUs (AMD EPYC).", "RPBE single point on a slab, with a search for lower electronic states, 2 runs (100 to 117 atoms): 57 to 80 s each on 16 vCPUs (AMD EPYC).", "rev-vdW-DF2 force constants of an adsorbate by finite differences in the DFT code, 3 runs (117 atoms): 922 to 1,187 s each on 16 vCPUs (AMD EPYC)."]}